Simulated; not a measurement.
{"formula": "Mg2Rh4GaGe", "space_group": "P4/mmm", "property": "electric field gradients and quadrupole couplings", "method": {"name": "r²SCAN", "program": "dft", "known_error": "In our tests on 74 crystals, 83 quadrupole couplings of various elements lay typically 10% from the measured ones, and within 25% four times in five, though small ones can be far off."}, "notes": ["The gradients are for atoms at rest. Vzz is the tensor's principal value of largest size. A coupling is the size of eQVzz/h, for the isotope's tabulated quadrupole moment Q (Stone, IAEA, INDC(NDS)-0833, 2021). A site's number counts its element's sites in the structure's order."], "caution": "Some of these results are doubtful; see the notes after them.", "structure": {"cell": {"a": 4.276, "c": 6.052}, "sites": [["Mg", "1a", 0, 0, 0], ["Mg", "1d", 0.5, 0.5, 0.5], ["Rh", "4i", 0, 0.5, 0.247], ["Ga", "1b", 0, 0, 0.5], ["Ge", "1c", 0.5, 0.5, 0]], "relaxed_in": "r²SCAN", "starting_structure": "a calculated one from the Open Quantum Materials Database"}, "values": {"sites": {"Mg1": {"Vzz_1e21_V_per_m2": -0.4, "asymmetry": 0.0, "isotope": "25Mg", "quadrupole_coupling_size_MHz": 1.92, "highest_NQR_line_MHz": 0.577}, "Mg2": {"Vzz_1e21_V_per_m2": 0.4, "asymmetry": 0.0, "isotope": "25Mg", "quadrupole_coupling_size_MHz": 1.94, "highest_NQR_line_MHz": 0.583}, "Rh": {"Vzz_1e21_V_per_m2": 1.11, "asymmetry": 0.97}, "Ga": {"Vzz_1e21_V_per_m2": -0.17, "asymmetry": 0.0, "Vzz_axis": "along c", "isotope": "69Ga", "quadrupole_coupling_size_MHz": 0.713, "highest_NQR_line_MHz": 0.357}, "Ge": {"Vzz_1e21_V_per_m2": 0.27, "asymmetry": 0.0, "isotope": "73Ge", "quadrupole_coupling_size_MHz": 1.27, "highest_NQR_line_MHz": 0.212}}}, "ground_state": {"method": "r²SCAN", "program": "dft", "energy_above_hull_meV_per_atom": 0, "magnetic_order": "none"}, "notes_on_the_results": {"notes": ["By Löwdin's projections, Ga's p orbital along the axis of Vzz holds 0.86 electrons, and the two across it 0.86 each on average. These counts move charge from anions to cations, so they compare only between sites with like neighbours, and to about 0.03 electron. In our tests an imbalance of under 0.2 electron followed the gradient poorly.", "At Mg1, Mg2, Rh and Ge, a coarser mesh of k-points may change the gradient by up to a quarter, or by 0.04 × 10²¹ V/m² where it is small.", "Where the asymmetry is near 1, Vzz's sign and axis say little."]}, "run_times": {"this_property": ["r²SCAN single point with electric field gradients (8 atoms, 3,528 k-points): 12 s on 16 vCPUs (AMD EPYC).", "r²SCAN single point with electric field gradients (8 atoms, 1,694 k-points): 22 s on 4 vCPUs (AMD EPYC).", "r²SCAN single point (8 atoms, 768 k-points): 17 s on 4 vCPUs (AMD EPYC).", "Together these used 5.8 vCPU-minutes."]}}